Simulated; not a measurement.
{"series": "infrared bands: on α-cristobalite SiO₂(101) with 4.9 single silanols per nm²: Ru(EtCp)(dmpd) binds at O–H and loses L as HL", "what_changes": "which ligand L reacts", "about": "These values are gathered from the members' own records, and the series may have further members that aren't given here. A pair of members is compared in the methods that have both. The methods disagree on it if two put it in opposite orders, each by more than any stated margin, and it's otherwise too close to tell if one is within that margin. Signs are counted likewise. A percentage is null where the mean size is within the margin. Agreement between methods doesn't show that they're right.", "quantities": [{"quantity": "the harmonic wavenumber of the mean C–H stretch of CH₃ on C, after the step, in cm⁻¹", "methods_and_checks": ["Plane-wave PAW DFT on slabs in VASP 6.6.1, with each method's force constants at its own minimum, for the atoms around the named group alone. In the quantity's name, M stands for an added group's central atom, A for one of the face's own atoms other than C, N, O or a chalcogen, and Hal for a halogen. A mean is over r²SCAN+rVV10's modes of that motion, by our code's assignment, whatever their phase or intensity, so neither it nor a highest mode need be where a member's band peaks. The other methods' modes are matched to those. Anharmonicity, which these values lack, lowers a stretch of H by about 4%, or more if it's hydrogen-bonded. Against 27 measured bands of groups on oxides and nitrides, mostly as powders or films, r²SCAN+rVV10's wavenumbers (with anharmonicity for stretches of H, and otherwise harmonic) are a median 1.5% off, or 27 cm⁻¹, with 11 too high. 25 are within 6%, and the worst is 9% off. Of 24 differences of 20 cm⁻¹ or more between like bands, 19 have the right sign, and their median error is 60%. 2 more measured bands couldn't be matched with a calculated one. 1 hadn't finished, and couldn't turn the verdict. That missed our marks, which were a median of 2.5%, nine in ten within 6%, four signs in five, and differences to 50%."], "members": [{"member": "EtCp", "r²SCAN+rVV10": 3066.0, "rev-vdW-DF2": 2983.0, "PBEsol": 3000.0}, {"member": "dmpd", "r²SCAN+rVV10": 3074.0, "rev-vdW-DF2": 2998.0, "PBEsol": 3008.0}], "agreement": {"margin": 10.0, "all methods": {"on_each_member's_sign": {"agree": 2, "disagree": 0}, "on_each_pair's_order": {"agree": 0, "disagree": 0, "too_close_to_tell": 1}}, "rev-vdW-DF2 against r²SCAN+rVV10": {"on_each_member's_sign": {"agree": 2, "disagree": 0}, "on_each_pair's_order": {"agree": 0, "disagree": 0, "too_close_to_tell": 1}, "mean_difference": -79.5, "mean_absolute_difference_as_percent_of_the_mean_size": 2.6, "mean_absolute_difference_in_changes_between_members_as_percent_of_their_mean_size": null}, "PBEsol against r²SCAN+rVV10": {"on_each_member's_sign": {"agree": 2, "disagree": 0}, "on_each_pair's_order": {"agree": 0, "disagree": 0, "too_close_to_tell": 1}, "mean_difference": -66.0, "mean_absolute_difference_as_percent_of_the_mean_size": 2.1, "mean_absolute_difference_in_changes_between_members_as_percent_of_their_mean_size": null}}}, {"quantity": "the harmonic wavenumber of the mean C–H stretch of CH on two C and M, after the step, in cm⁻¹", "methods_and_checks": ["Plane-wave PAW DFT on slabs in VASP 6.6.1, with each method's force constants at its own minimum, for the atoms around the named group alone. In the quantity's name, M stands for an added group's central atom, A for one of the face's own atoms other than C, N, O or a chalcogen, and Hal for a halogen. A mean is over r²SCAN+rVV10's modes of that motion, by our code's assignment, whatever their phase or intensity, so neither it nor a highest mode need be where a member's band peaks. The other methods' modes are matched to those. Anharmonicity, which these values lack, lowers a stretch of H by about 4%, or more if it's hydrogen-bonded. Against 27 measured bands of groups on oxides and nitrides, mostly as powders or films, r²SCAN+rVV10's wavenumbers (with anharmonicity for stretches of H, and otherwise harmonic) are a median 1.5% off, or 27 cm⁻¹, with 11 too high. 25 are within 6%, and the worst is 9% off. Of 24 differences of 20 cm⁻¹ or more between like bands, 19 have the right sign, and their median error is 60%. 2 more measured bands couldn't be matched with a calculated one. 1 hadn't finished, and couldn't turn the verdict. That missed our marks, which were a median of 2.5%, nine in ten within 6%, four signs in five, and differences to 50%."], "members": [{"member": "EtCp", "note": "Here it's the mean C–H stretch of CH on two C and Ru.", "r²SCAN+rVV10": 3112.0, "rev-vdW-DF2": 3027.0, "PBEsol": 3038.0}, {"member": "dmpd", "note": "Here it's the mean C–H stretch of CH on two C and Ru.", "r²SCAN+rVV10": 3202.0, "rev-vdW-DF2": 3116.0, "PBEsol": 3123.0}], "agreement": {"margin": 10.0, "all methods": {"on_each_member's_sign": {"agree": 2, "disagree": 0}, "on_each_pair's_order": {"agree": 1, "disagree": 0}}, "rev-vdW-DF2 against r²SCAN+rVV10": {"on_each_member's_sign": {"agree": 2, "disagree": 0}, "on_each_pair's_order": {"agree": 1, "disagree": 0}, "mean_difference": -85.5, "mean_absolute_difference_as_percent_of_the_mean_size": 2.7, "mean_absolute_difference_in_changes_between_members_as_percent_of_their_mean_size": 1.1}, "PBEsol against r²SCAN+rVV10": {"on_each_member's_sign": {"agree": 2, "disagree": 0}, "on_each_pair's_order": {"agree": 1, "disagree": 0}, "mean_difference": -76.5, "mean_absolute_difference_as_percent_of_the_mean_size": 2.4, "mean_absolute_difference_in_changes_between_members_as_percent_of_their_mean_size": 5.6}}}, {"quantity": "the harmonic wavenumber of the highest heavy-atom stretch of O on A and M, after the step, in cm⁻¹", "methods_and_checks": ["Plane-wave PAW DFT on slabs in VASP 6.6.1, with each method's force constants at its own minimum, for the atoms around the named group alone. In the quantity's name, M stands for an added group's central atom, A for one of the face's own atoms other than C, N, O or a chalcogen, and Hal for a halogen. A mean is over r²SCAN+rVV10's modes of that motion, by our code's assignment, whatever their phase or intensity, so neither it nor a highest mode need be where a member's band peaks. The other methods' modes are matched to those. Anharmonicity, which these values lack, lowers a stretch of H by about 4%, or more if it's hydrogen-bonded. Against 27 measured bands of groups on oxides and nitrides, mostly as powders or films, r²SCAN+rVV10's wavenumbers (with anharmonicity for stretches of H, and otherwise harmonic) are a median 1.5% off, or 27 cm⁻¹, with 11 too high. 25 are within 6%, and the worst is 9% off. Of 24 differences of 20 cm⁻¹ or more between like bands, 19 have the right sign, and their median error is 60%. 2 more measured bands couldn't be matched with a calculated one. 1 hadn't finished, and couldn't turn the verdict. That missed our marks, which were a median of 2.5%, nine in ten within 6%, four signs in five, and differences to 50%."], "members": [{"member": "EtCp", "note": "Here it's the highest heavy-atom stretch of O on Ru and Si.", "r²SCAN+rVV10": 1075.0, "rev-vdW-DF2": 1042.0, "PBEsol": 1054.0}, {"member": "dmpd", "note": "Here it's the highest heavy-atom stretch of O on Ru and Si.", "r²SCAN+rVV10": 1014.0, "rev-vdW-DF2": 981.0, "PBEsol": 988.0}], "agreement": {"margin": 10.0, "all methods": {"on_each_member's_sign": {"agree": 2, "disagree": 0}, "on_each_pair's_order": {"agree": 1, "disagree": 0}}, "rev-vdW-DF2 against r²SCAN+rVV10": {"on_each_member's_sign": {"agree": 2, "disagree": 0}, "on_each_pair's_order": {"agree": 1, "disagree": 0}, "mean_difference": -33.0, "mean_absolute_difference_as_percent_of_the_mean_size": 3.2, "mean_absolute_difference_in_changes_between_members_as_percent_of_their_mean_size": 0.0}, "PBEsol against r²SCAN+rVV10": {"on_each_member's_sign": {"agree": 2, "disagree": 0}, "on_each_pair's_order": {"agree": 1, "disagree": 0}, "mean_difference": -23.5, "mean_absolute_difference_as_percent_of_the_mean_size": 2.2, "mean_absolute_difference_in_changes_between_members_as_percent_of_their_mean_size": 8.2}}}, {"quantity": "the harmonic wavenumber of the highest heavy-atom stretch of OH on A and M, after the step, in cm⁻¹", "methods_and_checks": ["Plane-wave PAW DFT on slabs in VASP 6.6.1, with each method's force constants at its own minimum, for the atoms around the named group alone. In the quantity's name, M stands for an added group's central atom, A for one of the face's own atoms other than C, N, O or a chalcogen, and Hal for a halogen. A mean is over r²SCAN+rVV10's modes of that motion, by our code's assignment, whatever their phase or intensity, so neither it nor a highest mode need be where a member's band peaks. The other methods' modes are matched to those. Anharmonicity, which these values lack, lowers a stretch of H by about 4%, or more if it's hydrogen-bonded. Against 27 measured bands of groups on oxides and nitrides, mostly as powders or films, r²SCAN+rVV10's wavenumbers (with anharmonicity for stretches of H, and otherwise harmonic) are a median 1.5% off, or 27 cm⁻¹, with 11 too high. 25 are within 6%, and the worst is 9% off. Of 24 differences of 20 cm⁻¹ or more between like bands, 19 have the right sign, and their median error is 60%. 2 more measured bands couldn't be matched with a calculated one. 1 hadn't finished, and couldn't turn the verdict. That missed our marks, which were a median of 2.5%, nine in ten within 6%, four signs in five, and differences to 50%."], "members": [{"member": "EtCp", "note": "Here it's the highest heavy-atom stretch of OH on Ru and Si.", "r²SCAN+rVV10": 868.0, "rev-vdW-DF2": 839.0, "PBEsol": 848.0}, {"member": "dmpd", "note": "Here it's the highest heavy-atom stretch of OH on Ru and Si.", "r²SCAN+rVV10": 855.0, "rev-vdW-DF2": 821.0, "PBEsol": 834.0}], "agreement": {"margin": 10.0, "all methods": {"on_each_member's_sign": {"agree": 2, "disagree": 0}, "on_each_pair's_order": {"agree": 1, "disagree": 0}}, "rev-vdW-DF2 against r²SCAN+rVV10": {"on_each_member's_sign": {"agree": 2, "disagree": 0}, "on_each_pair's_order": {"agree": 1, "disagree": 0}, "mean_difference": -31.5, "mean_absolute_difference_as_percent_of_the_mean_size": 3.7, "mean_absolute_difference_in_changes_between_members_as_percent_of_their_mean_size": 38.5}, "PBEsol against r²SCAN+rVV10": {"on_each_member's_sign": {"agree": 2, "disagree": 0}, "on_each_pair's_order": {"agree": 1, "disagree": 0}, "mean_difference": -20.5, "mean_absolute_difference_as_percent_of_the_mean_size": 2.4, "mean_absolute_difference_in_changes_between_members_as_percent_of_their_mean_size": 7.7}}}]}